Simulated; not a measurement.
{"formula": "LuSCl", "space_group": "Pmmn", "property": "relaxed structure and formation energy", "method": {"name": "r²SCAN+rVV10", "program": "dft", "known_error": "On layered crystals in our tests, it missed measured formation enthalpies by 0.08 eV per atom and volumes by 1.9% on average. Its competing phases and elements may have used any of our builds. Put on one zero, their energies agreed within 0.13 meV per atom in nine of ten, but about one magnetic run in fifty ended in another state."}, "notes": ["The hull is built from a list of measured and predicted phases of these elements, in the same method. Most of those were relaxed by a learned potential and then loosely by DFT, which in a few left the potential's cell as it was.", "The gap in r²SCAN+rVV10 is typically 20 to 30% too narrow, by our tests."], "caution": "Some of these results are doubtful; see the notes after them.", "structure": {"origin_choice": 2, "cell": {"a": 3.858, "b": 5.252, "c": 7.427}, "sites": [["Lu", "2a", 0.25, 0.25, 0.1488], ["S", "2b", 0.25, 0.75, 0.1018], ["Cl", "2b", 0.25, 0.75, 0.6171]], "relaxed_in": "r²SCAN+rVV10", "before_relaxation": {"source": "a calculated one, made by putting other elements into a structure from the Materials Project or the Crystallography Open Database and relaxing it with the learned potential PET-OMat", "space_group": "Pmmn", "origin_choice": 2, "cell": {"a": 3.897, "b": 5.273, "c": 8.298}, "sites": [["Lu", "2a", 0.25, 0.25, 0.1342], ["S", "2b", 0.25, 0.75, 0.0894], ["Cl", "2b", 0.25, 0.75, 0.6559]]}}, "values": {"formation_energy_eV_per_atom": -2.473, "energy_above_hull_meV_per_atom": 0, "cohesive_energy_eV_per_atom": 5.47, "band_gap_eV": 3.15, "gap_is_direct": true, "least_direct_gap_eV": 3.15, "density_g_per_cm3": 5.35, "volume_Å3_per_atom": 25.08, "magnetic_order": "none", "dimensions_of_bonding": 2, "is_polar": false, "nearest_neighbours_Å": {"Lu–Cl": 2.6, "Lu–S": 2.65}, "neighbours": {"Lu": "2 Cl at 2.60 Å and 4 S (2 at 2.65 and 2 at 2.68 Å) [LuCl₂S₄ octahedron, angles 85 to 96°]", "S": "4 Lu (2 at 2.65 and 2 at 2.68 Å)", "Cl": "2 Lu at 2.60 Å (96° apart)"}, "shortest_distances_of_other_pairs_Å": {"Lu–Lu": 3.86}, "lowest_mixture_of_other_formulas": [{"formula": "Lu2S3", "space_group": "Fddd", "share_of_atoms": 0.556, "formation_energy_eV_per_atom": -2.335, "structure_is_by_analogy": true}, {"formula": "LuCl3", "space_group": "R-3", "share_of_atoms": 0.444, "formation_energy_eV_per_atom": -2.621, "structure_is_by_analogy": true}], "energy_above_that_mixture_meV_per_atom": -11}, "notes_on_the_results": {"notes": ["DFT reaches this structure both by itself and after a learned potential has taken the relaxation's first steps. No distortion of lower symmetry was looked for, except any that an order of spins or orbitals brings, so the crystal may be unstable against one.", "Through its 4 S and 2 Cl, Lu shares edges with 6 Lu, and corners with 2 Lu (Lu–S–Lu 165°).", "The strongest bonds, judged by their lengths, form layers, and the shortest contact between those is Cl–Cl at 3.69 Å.", "The formation energy is relative to hcp Lu (ferromagnetic in r²SCAN+rVV10, unlike the real metal; the moments lower that metal by about 25 meV per Lu atom), orthorhombic S₈ and Cl₂ molecules.", "Learned potentials relaxed some other structures of this formula and put them higher, and DFT didn't calculate them, so one may still be lower.", "No moments survive from a start with parallel spins.", "The band gap is direct, at Γ."]}, "run_times": {"relaxation_and_ground_state": ["r²SCAN+rVV10 single point, 2 runs (6 atoms, spin-polarised): 9 s (48 k-points) and 11 s (72 k-points) on 4 vCPUs (AMD EPYC).", "r²SCAN+rVV10 relaxation, 3 runs (6 atoms): from 6 s (54 k-points, 3 steps) to 11 s (72 k-points, 6 steps) on 4 vCPUs (AMD EPYC), summing to 26 s.", "r²SCAN+rVV10 relaxation (6 atoms, 240 k-points, 2 steps): 5 s on 16 vCPUs (AMD EPYC).", "r²SCAN+rVV10 single point with band energies, 2 runs (6 atoms, 72 k-points): 5 s (bands at 4 k-points) and 11 s (bands at 90 k-points) on 4 vCPUs (AMD EPYC).", "Together these used 5.5 vCPU-minutes."]}}